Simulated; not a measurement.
{"formula": "MgGeAs2", "space_group": "I-42d", "property": "surface energy and band edges", "of": {"face": "(0 0 1)", "termination": "half a plane of As, with MgGe at 1.39 Å beneath it as cut"}, "method": {"name": "r²SCAN on a slab, with HSE06 for the band edges that are marked so", "program": "dft", "known_error": "In our tests on ten faces, ionisation energies were on average 0.4 eV off in HSE06 and 0.8 in r²SCAN, and up to 1.1 and 1.7 too low (MgO), and seven faces' affinities 0.3 and 0.4 eV off on average, and up to 0.9 and 1.2; the surface energy is untested."}, "notes": ["The band edges are the crystal's own, and leave out the face's states in the gap.", "The cut leaves half of one plane on each side, and a face that ends in a whole plane can have very different values.", "The cut breaks 5.6 Ge–As (2.44 Å) and 5.6 Mg–As (2.62 Å) bonds per nm², for the two new faces together.", "The slab is bare and stoichiometric. A learned potential (PET-OMat) chose its cut and starting positions, from which r²SCAN relaxed it, with its middle held. A reconstruction may have been missed.", "The remaining notes are on the crystal's structure and ground state.", "The gap in r²SCAN is typically 20 to 30% too narrow, by our tests."], "caution": "Some of these results are doubtful; see the notes after them.", "structure": {"cell": {"a": 5.963, "c": 11.097}, "sites": [["Mg", "4a", 0, 0, 0], ["Ge", "4b", 0, 0, 0.5], ["As", "8d", 0.2753, 0.25, 0.125]], "relaxed_in": "r²SCAN", "starting_structure": "a calculated one from the Materials Project", "slab": {"atoms": 64, "thickness_A": 22.2, "surface_cell": {"a": 5.96, "b": 11.93, "gamma": 90.0}}}, "values": {"surface_energy_J_per_m2": 0.81, "ionisation_energy_eV": 5.29, "electron_affinity_eV": 4.08, "ionisation_energy_hse06_eV": 5.48, "electron_affinity_hse06_eV": 3.97, "gap_at_face_eV": 0.76, "filled_surface_states_above_valence_top_eV": 0.13, "empty_surface_states_below_conduction_bottom_eV": 0.33, "tensile_surface_stress_averaged_over_directions_N_per_m": 1.0, "outer_atoms_move_out_from_slab_middle_A": {"As": 0.13}}, "ground_state": {"method": "r²SCAN", "program": "dft", "energy_above_hull_meV_per_atom": 8, "magnetic_order": "none"}, "notes_on_the_results": {"notes": ["Relaxing forms new As–As bonds of 2.49 Å.", "It moves Ge atoms by up to 1.1 Å, so the values are of a face that has rearranged, and may no longer end as it was cut.", "Another cut of this face, which the learned potential puts about as low or lower, wasn't calculated to the end or failed a check."]}, "run_times": {"this_property": ["The learned potential PET-OMat, screening and relaxations of candidate slabs, 3 runs (at most 128 atoms): from 63 s (1 face) to 3.8 min (13 faces) on 16 vCPUs, summing to 6.0 min.", "r²SCAN relaxation in a fixed cell, 11 runs (cell with vacuum): from 69 s (24 atoms, 9 k-points, 6 steps) to 24 min (64 atoms, 8 k-points, 5 steps) on 16 vCPUs (AMD EPYC), summing to 82 min.", "r²SCAN single point, 8 runs: from 5 s (8 atoms, 54 k-points) to 86 s (8 atoms, 1,040 k-points) on 4 vCPUs (AMD EPYC), summing to 3.5 min.", "r²SCAN single point, 23 runs: from 14 s (16 atoms, 105 k-points) to 24 min (64 atoms, 40 k-points, cell with vacuum) on 16 vCPUs, summing to 74 min.", "r²SCAN single point with band energies, 4 runs (cell with vacuum): from 4.8 min (40 atoms, 9 k-points, bands at 20 k-points) to 6.5 min (64 atoms, 15 k-points, bands at 17 k-points) on 16 vCPUs (AMD EPYC), summing to 24 min.", "r²SCAN single point with band energies, 2 runs (8 atoms, bands at 1 k-point): 4 s (32 k-points) and 5 s (75 k-points) on 4 vCPUs (AMD EPYC).", "HSE06 single point with band energies (8 atoms, 75 k-points, bands at 4 k-points): 38 s on 16 vCPUs (AMD EPYC).", "HSE06 single point, 4 runs (cell with vacuum): from 5.9 min (24 atoms, 4 k-points) to 70 min (48 atoms, 6 k-points) on 16 vCPUs (AMD EPYC), summing to 2.3 h.", "HSE06 single point (48 atoms, 6 k-points, cell with vacuum): 38 min on 32 vCPUs (AMD EPYC).", "Together these used 107 vCPU-hours.", "These runs were for 6 cuts of its faces together."]}}